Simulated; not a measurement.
{"formula": "NbV5Cr6", "space_group": "Immm", "property": "relaxed structure and formation energy", "method": {"name": "r²SCAN", "program": "dft", "known_error": "On magnetic metals in our tests, it missed measured formation enthalpies by 0.08 eV per atom and volumes by 2% on average. Its competing phases and elements may have used any of our builds. Put on one zero, their energies agreed within 0.13 meV per atom in nine of ten, but about one magnetic run in fifty ended in another state."}, "notes": ["A learned potential took the relaxation's first steps, and DFT finished it. No distortion of lower symmetry was looked for, except any that an order of spins or orbitals brings, so the crystal may be unstable against one.", "The hull is built from a list of measured and predicted phases of these elements, in the same method. Most of those were relaxed by a learned potential and then loosely by DFT, which in a few left the potential's cell as it was.", "In our tests the cohesive energies of 22 transition metals missed by 0.4 eV per atom on average, and a compound carries its elements' errors in proportion.", "The states at the Fermi level are averaged over about 0.1 eV.", "A label such as V1 counts that element's sites, in the structure's order.", "The formation energy is relative to bcc Nb, bcc V and antiferromagnetic bcc Cr.", "Our list of phases has no other structure of this formula, so none was compared.", "r²SCAN puts the magnetic metals Cr, Fe and Co too low in energy beside many of their compounds, so one that has been made can seem unstable, most of all where that element is among its competing phases. In our tests, the formation energies of CoSb, Co₂P, Zr₂Co, HfCo₂, FeGe, FeSi and Cr₃Si lay about 0.1 to 0.2 eV per atom above measured ones, but those of Pt's alloys with Cr or Fe (CrPt₃, FePt, FePt₃ and Fe₃Pt) lay about as far below.", "r²SCAN can give a metal moments that are too large, or that the real one lacks, and can choose the wrong order."], "structure": {"cell": {"a": 4.208, "b": 5.968, "c": 12.647}, "sites": [["Nb", "2a", 0, 0, 0], ["V", "2d", 0.5, 0, 0.5], ["V", "4i", 0, 0, 0.333], ["V", "4j", 0.5, 0, 0.1688], ["Cr", "4h", 0, 0.242, 0.5], ["Cr", "8l", 0, 0.2538, 0.1696]], "relaxed_in": "r²SCAN", "before_relaxation": {"source": "a calculated one from the Alexandria database", "space_group": "Immm", "cell": {"a": 4.175, "b": 5.908, "c": 12.496}, "sites": [["Nb", "2a", 0, 0, 0], ["V", "2d", 0.5, 0, 0.5], ["V", "4i", 0, 0, 0.333], ["V", "4j", 0.5, 0, 0.1701], ["Cr", "4h", 0, 0.2422, 0.5], ["Cr", "8l", 0, 0.2539, 0.17]]}}, "values": {"formation_energy_eV_per_atom": 0.065, "energy_above_hull_meV_per_atom": 80, "cohesive_energy_eV_per_atom": 4.16, "band_gap_eV": 0.0, "states_at_fermi_level_per_eV_per_atom": 0.98, "unenhanced_sommerfeld_coefficient_mJ_per_K2_per_mol_of_atoms": 2.31, "density_g_per_cm3": 6.9, "volume_Å3_per_atom": 13.23, "magnetic_order": "ferrimagnetic", "kind_of_order_is_decided_in_this_method": true, "net_moment_μB_per_formula_unit": 4.25, "dimensions_of_bonding": 3, "is_polar": false, "nearest_neighbours_Å": {"V–Cr": 2.52, "Nb–Cr": 2.61}, "neighbours": {"Nb": "8 Cr (4 at 2.61 and 4 at 2.63 Å) and 6 V (2 at 2.98 and 4 at 3.00 Å)", "V1": "8 Cr (4 at 2.55 and 4 at 2.60 Å), 4 V at 2.98 Å and 2 Nb at 2.98 Å", "V2": "8 Cr (4 at 2.56 and 4 at 2.57 Å) and 6 V (2 at 2.96 and 4 at 2.98 Å)", "V3": "8 Cr (2 at 2.52, 4 at 2.59 and 2 at 2.63 Å), 4 V (2 at 2.96 and 2 at 2.98 Å) and 2 Nb at 3.00 Å", "Cr1": "6 V (2 at 2.55, 2 at 2.56 and 2 at 2.63 Å), 2 Nb at 2.61 Å and 6 Cr (1 at 2.89, 4 at 3.00 and 1 at 3.08 Å)", "Cr2": "7 V at 2.52 to 2.60 Å, 1 Nb at 2.63 Å and 6 Cr at 2.93 to 3.03 Å"}, "lowest_mixture_of_other_formulas": [{"formula": "Cr", "share_of_atoms": 0.5}, {"formula": "NbV2", "space_group": "P6_3/mmc", "share_of_atoms": 0.25, "formation_energy_eV_per_atom": -0.063, "structure_is_by_analogy": true}, {"formula": "V", "share_of_atoms": 0.25}], "energy_above_that_mixture_meV_per_atom": 80}, "run_times": {"relaxation_and_ground_state": ["The learned potential PET-OMat, first guess at the structure, which DFT may not use (12 atoms): 13 s on 4 vCPUs (AMD EPYC).", "r²SCAN single point, 2 runs (12 atoms, spin-polarised): 35 s (64 k-points) and 1.7 min (200 k-points, light settings) on 4 vCPUs (Intel Xeon).", "r²SCAN relaxation, 3 runs (spin-polarised): from 27 s (24 atoms, 150 k-points, 8 steps) to 41 s (12 atoms, 243 k-points, 7 steps) on 16 vCPUs, summing to 1.7 min.", "r²SCAN single point, 56 runs (12 atoms, light settings): from 17 s (192 k-points) to 2.1 min (200 k-points, spin-polarised) on 4 vCPUs (Intel Xeon), summing to 48 min.", "r²SCAN single point, 41 runs (spin-polarised): from 11 s to 50 s (both of those: 12 atoms, 192 k-points, light settings) on 16 vCPUs, summing to 17 min.", "r²SCAN relaxation, with its SCF unconverged (12 atoms, 192 k-points, spin-polarised, 2 steps): 7.0 min on 16 vCPUs (Intel Xeon).", "r²SCAN relaxation (12 atoms, 192 k-points, spin-polarised, 10 steps): 23 min on 16 vCPUs (Intel Xeon).", "r²SCAN single point with band energies (12 atoms, 540 k-points, bands at 233 k-points, spin-polarised): 61 s on 16 vCPUs (Intel Xeon).", "Together these used 17 vCPU-hours."]}}